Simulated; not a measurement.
{"formula": "CrPS4", "space_group": "C2/m", "property": "magnetic ground state among collinear orders", "method": {"name": "r²SCAN+rVV10", "program": "dft", "known_error": "On insulators without a U in our tests, it told rightly whether a magnet has a net moment or is an antiferromagnet in 124 of 135, missed measured ordered moments by 0.4 μB on average, and gave an order to 9 of 22 that really have none."}, "notes": ["The moments are spins alone, and a site's is that within a sphere whose radius is about 0.4 of its atom's shortest bond.", "A label such as S1 counts that element's sites, in the structure's order.", "Without a U, the gap in r²SCAN+rVV10 of a compound with moments on an open d shell can be several times too narrow."], "caution": "Some of these results are doubtful; see the notes after them.", "values": {"magnetic_order": "antiferromagnetic", "kind_of_order_is_decided_in_this_method": true, "net_moment_μB_per_formula_unit": 0.0, "site_moments_μB": {"Cr": [2.72, -2.72], "S1": [0.05, -0.05]}, "list_of_orders": [{"order": "the ground state's order (spins opposed in none of the Cr–Cr pairs at 3.57 Å, none at 3.70 Å, none at 5.44 Å and all at 6.15 Å)", "energy_meV_per_magnetic_atom": -0.8}, {"order": "parallel spins", "energy_meV_per_magnetic_atom": 0}, {"order": "spins opposed in none of the Cr–Cr pairs at 3.57 Å, none at 3.70 Å, half at 5.44 Å and all at 6.15 Å", "energy_meV_per_magnetic_atom": 2.1}, {"order": "spins opposed in none of the Cr–Cr pairs at 3.57 Å, none at 3.70 Å, all at 5.44 Å and none at 6.15 Å", "energy_meV_per_magnetic_atom": 5.0}, {"order": "spins opposed in all of the Cr–Cr pairs at 3.57 Å, none at 3.70 Å, half at 5.44 Å and none at 6.15 Å", "energy_meV_per_magnetic_atom": 14.7}]}, "structure": {"cell": {"a": 10.878, "b": 7.267, "c": 6.15, "beta": 92.06}, "sites": [["Cr", "4g", 0, 0.2453, 0], ["P", "4i", 0.2024, 0, 0.8359], ["S", "4i", 0.1294, 0, 0.1457], ["S", "4i", 0.3935, 0, 0.8097], ["S", "8j", 0.1343, 0.2335, 0.7013]], "relaxed_in": "r²SCAN+rVV10", "starting_structure": "a measured one from the Crystallography Open Database"}, "measured": ["The measured magnetic order is antiferromagnetic, with ferromagnetic layers coupled antiferromagnetically, at 3 K, by neutron diffraction, on a powder and a single crystal (Calder et al., arXiv:2006.12539, 2020).", "The measured ordered moment of its Cr atoms is 2.8 ± 0.1 μB, at 3 K, by neutron diffraction, on a powder (Calder et al., arXiv:2006.12539, 2020).", "A real order can be non-collinear, or repeat over a longer distance than any of the few arrangements that are calculated.", "An ordered moment that is measured by neutrons includes the orbital part, and in an antiferromagnet is lowered by zero-point fluctuations of the spins, while a calculated one is the spin within a sphere."], "ground_state": {"method": "r²SCAN+rVV10", "program": "dft", "energy_above_hull_meV_per_atom": 0}, "notes_on_the_results": {"notes": ["By their coarse meshes of k-points, the list's energies can be several meV off.", "The crystal's relaxation began in space group C2 with 12 atoms in the primitive cell, and ended within 0.03 Å of the higher symmetry of space group C2/m.", "Spins are parallel out to 5.44 Å, and opposed in all of the Cr–Cr pairs at 6.15 Å and in none at 6.54 Å. The spins form alternating (001) layers, 6.1 Å apart.", "This is the lowest state found from 14 collinear starts. The list's distances and energies, per Cr, are from rougher runs with fewer k-points, on the structure relaxed from parallel spins. With the two compared states relaxed and with the full k-points, this state lies 0.8 meV per Cr below parallel spins. The list leaves out further states, from +5.2 up."]}}